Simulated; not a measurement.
{"formula": "BeGeAsP", "space_group": "Cc", "property": "dielectric response", "method": {"name": "r²SCAN perturbation theory, at 0 K", "program": "dft", "known_error": "In our tests against measurements, in r²SCAN, electronic permittivities of main-group and closed-shell compounds were typically 4% too high (65 crystals), and static ones under 20 were 4% off (85, mostly measured at room temperature)."}, "notes": ["In our tests on crystals that have gaps under 1.5 eV and no Pb or Bi, the electronic permittivity was up to 40% off.", "The indices and the reflectance, at normal incidence, hold well below the gap and above the vibrations, and the polarisability is by Clausius and Mossotti's relation. A single permittivity is a mean over directions, and the single index and the reflectance follow from the mean electronic permittivity. The principal indices are listed lowest first, and the birefringence is their spread.", "Tensors have x along a and y in the plane of a and b, and a Born tensor is that of the atom at its site's listed position, with a row for each direction of the field.", "The listed frequencies are harmonic, at Γ and transverse, with each degenerate set given once. Stability away from Γ wasn't calculated.", "The static permittivity is for a cell that keeps its shape, so it leaves out any part from a piezoelectric strain."], "caution": "Some of these results are doubtful; see the notes after them.", "structure": {"cell": {"a": 7.485, "b": 7.485, "c": 6.491, "beta": 125.17}, "sites": [["Be", "4a", 0, 0.1336, 0], ["Ge", "4a", 0.0134, 0.3802, 0.5], ["As", "4a", 0.1179, 0.1106, 0.7502], ["P", "4a", 0.1448, 0.3625, 0.2499]], "relaxed_in": "r²SCAN", "starting_structure": "a calculated one from the Open Quantum Materials Database"}, "values": {"static_permittivity": 11.5, "electronic_permittivity": 10.4, "ionic_permittivity": 1.12, "refractive_index": 3.22, "principal_refractive_indices": [3.179, 3.223, 3.253], "birefringence": 0.074, "reflectance_below_the_gap": 0.277, "electronic_polarisability_Å3_per_formula_unit": 13.4, "static_permittivity_tensor": [[11.4, 0, -0.1], [0, 11.4, 0], [-0.1, 0, 11.6]], "electronic_permittivity_tensor": [[10.4, 0, -0.2], [0, 10.4, 0], [-0.2, 0, 10.3]], "born_charges_e": [{"site": "Be", "mean": 0.99, "tensor": [[0.98, -0.27, 0], [0.27, 0.98, -0.03], [0, -0.04, 1.01]]}, {"site": "Ge", "mean": 1.85, "tensor": [[1.81, -0.37, -0.01], [0.37, 1.81, 0.05], [0.07, 0.02, 1.94]]}, {"site": "As", "mean": -1.24, "tensor": [[-1.24, 0.09, 0.15], [0.17, -1.22, -0.27], [0.25, -0.41, -1.25]]}, {"site": "P", "mean": -1.6, "tensor": [[-1.55, -0.15, -0.14], [-0.08, -1.56, -0.03], [-0.32, -0.17, -1.7]]}], "infrared_active_frequencies_cm-1": [120, 121, 164, 167, 173, 208, 241, 247, 274, 280, 297, 333, 351, 369, 380, 500, 501, 535, 543, 578, 589], "permittivity_that_each_adds": [0.0, 0.02, 0.13, 0.04, 0.02, 0.15, 0.02, 0.01, 0.03, 0.07, 0.04, 0.03, 0.02, 0.04, 0.07, 0.03, 0.04, 0.14, 0.07, 0.04, 0.12], "other_optical_frequencies_cm-1": [], "highest_polar_longitudinal_frequency_cm-1": 600}, "ground_state": {"method": "r²SCAN", "program": "dft", "energy_above_hull_meV_per_atom": 3, "magnetic_order": "none"}, "notes_on_the_results": {"notes": ["The k-mesh may be coarse for the vibrations. It wasn't refined further, since a small error in their forces would change the static permittivity by under 4%.", "The least direct gap is only 1.38 eV in r²SCAN, whose gaps are usually too narrow, so the electronic permittivity and the figures that follow from it may be too large. In our tests r²SCAN's ε∞ was 7% above measurement in GaAs, but 29% in Cu₂O, whose band edge has d states.", "Of the 1.12 that the ions add to the mean permittivity, 0.15 comes from the vibration at 208 cm⁻¹ (kinetic energy 63% P, 17% Be and 11% Ge), 0.14 from that at 535 cm⁻¹ (87% Be) and 0.13 from that at 164 cm⁻¹ (51% As and 38% Ge). The polar vibrations' mean frequency, weighted by what each adds and taken over inverse squares, is 268 cm⁻¹. That leaves out those under 164 cm⁻¹, which together add only 0.02.", "The lowest optical vibration's kinetic energy is 46% Ge and 45% As, and the highest one's 78% Be and 21% P.", "The remaining notes are on the crystal's structure and ground state.", "At its size, the gap in r²SCAN is typically 20 to 40% too narrow, by our tests, and can be under half the real one."]}, "run_times": {"this_property": ["r²SCAN DFPT Γ-point phonons, permittivity and Born charges with their ground state (8 atoms, 147 k-points, 686-point k-mesh for the density and further k-points of its own for the field's response): 1.8 min on 16 vCPUs (AMD EPYC)."]}}